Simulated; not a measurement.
{"formula": "Ca3Si9B36C", "space_group": "R3m", "property": "electric field gradients and quadrupole couplings", "method": {"name": "r²SCAN", "program": "dft", "known_error": "In our tests on 74 crystals, 83 quadrupole couplings of various elements lay typically 10% from the measured ones, and within 25% four times in five, though small ones can be far off."}, "notes": ["The gradients are for atoms at rest. Vzz is the tensor's principal value of largest size. A coupling is the size of eQVzz/h, for the isotope's tabulated quadrupole moment Q (Stone, IAEA, INDC(NDS)-0833, 2021). A site's number counts its element's sites in the structure's order.", "The remaining notes are on the crystal's structure and ground state.", "The gap in r²SCAN is typically 20 to 30% too narrow, by our tests."], "caution": "Some of these results are doubtful; see the notes after them.", "values": {"sites": {"Ca": {"Vzz_1e21_V_per_m2": 2.04, "asymmetry": 0.56, "isotope": "43Ca", "quadrupole_coupling_size_MHz": 2.01, "highest_NQR_line_MHz": 0.417}, "Si1": {"Vzz_1e21_V_per_m2": 0.52, "asymmetry": 0.0}, "Si2": {"Vzz_1e21_V_per_m2": 0.35, "asymmetry": 0.0}, "Si3": {"Vzz_1e21_V_per_m2": -0.25, "asymmetry": 0.0}, "Si4": {"Vzz_1e21_V_per_m2": 4.01, "asymmetry": 0.28}, "Si5": {"Vzz_1e21_V_per_m2": 3.87, "asymmetry": 0.35}, "B1": {"Vzz_1e21_V_per_m2": -1.03, "asymmetry": 0.32, "Vzz_axis": "towards a neighbouring C", "isotope": "11B", "quadrupole_coupling_size_MHz": 1.01, "highest_NQR_line_MHz": 0.515}, "B2": {"Vzz_1e21_V_per_m2": 0.58, "asymmetry": 0.64, "Vzz_axis": "at right angles to c", "isotope": "11B", "quadrupole_coupling_size_MHz": 0.567, "highest_NQR_line_MHz": 0.302}, "B3": {"Vzz_1e21_V_per_m2": -0.55, "asymmetry": 0.13, "Vzz_axis": "at 59° to its shortest bond (to B)", "isotope": "11B", "quadrupole_coupling_size_MHz": 0.541, "highest_NQR_line_MHz": 0.271}, "B4": {"Vzz_1e21_V_per_m2": -1.48, "asymmetry": 0.13, "Vzz_axis": "towards a neighbouring Si", "isotope": "11B", "quadrupole_coupling_size_MHz": 1.45, "highest_NQR_line_MHz": 0.727}, "B5": {"Vzz_1e21_V_per_m2": -0.95, "asymmetry": 0.16, "Vzz_axis": "at 12° to its shortest bond (to B)", "isotope": "11B", "quadrupole_coupling_size_MHz": 0.936, "highest_NQR_line_MHz": 0.47}, "B6": {"Vzz_1e21_V_per_m2": 0.4, "asymmetry": 0.93, "Vzz_axis": "at 54° to its shortest bond (to B)", "isotope": "11B", "quadrupole_coupling_size_MHz": 0.397, "highest_NQR_line_MHz": 0.225}, "B7": {"Vzz_1e21_V_per_m2": 0.52, "asymmetry": 0.42, "Vzz_axis": "at 76° to its shortest bond (to B)", "isotope": "11B", "quadrupole_coupling_size_MHz": 0.507, "highest_NQR_line_MHz": 0.261}, "B8": {"Vzz_1e21_V_per_m2": -1.13, "asymmetry": 0.36, "Vzz_axis": "towards a neighbouring B", "isotope": "11B", "quadrupole_coupling_size_MHz": 1.11, "highest_NQR_line_MHz": 0.567}, "C": {"Vzz_1e21_V_per_m2": -0.88, "asymmetry": 0.0}}}, "structure": {"cell": {"a": 10.146, "c": 16.558}, "sites": [["Ca", "9b", 0.1661, 0.8339, 0], ["Si", "3a", 0, 0, 0.0945], ["Si", "3a", 0, 0, 0.2364], ["Si", "3a", 0, 0, 0.7116], ["Si", "9b", 0.1325, 0.8675, 0.2728], ["Si", "9b", 0.1999, 0.8001, 0.7288], ["B", "9b", 0.0858, 0.9142, 0.5632], ["B", "9b", 0.1432, 0.8568, 0.3982], ["B", "9b", 0.1855, 0.8145, 0.6034], ["B", "9b", 0.2366, 0.7634, 0.4367], ["B", "18c", 0.0007, 0.1783, 0.8642], ["B", "18c", 0.0069, 0.2952, 0.5518], ["B", "18c", 0.0393, 0.3631, 0.4505], ["B", "18c", 0.1603, 0.4908, 0.1356], ["C", "3a", 0, 0, 0.6006]], "relaxed_in": "r²SCAN", "starting_structure": "a guess, made by putting other elements into another crystal's structure, and relaxing or resizing it with learned potentials"}, "ground_state": {"method": "r²SCAN", "program": "dft", "energy_above_hull_meV_per_atom": 0, "magnetic_order": "none"}, "notes_on_the_results": {"notes": ["By Löwdin's projections, B1's p orbital along the axis of Vzz holds 0.81 electrons, and the two across it 0.71 each on average; B4's p orbital along the axis of Vzz holds 1.01 electrons, and the two across it 0.74 each on average; B8's p orbital along the axis of Vzz holds 0.91 electrons, and the two across it 0.74 each on average. These counts move charge from anions to cations, so they compare only between sites with like neighbours, and to about 0.03 electron. In our tests such counts followed large changes of a gradient, but not always those of about 10%.", "Where the asymmetry is near 1, Vzz's sign and axis say little."]}, "run_times": {"this_property": ["r²SCAN single point with electric field gradients (49 atoms, 80 k-points): 11 s on 16 vCPUs (AMD EPYC).", "r²SCAN single point (49 atoms, 80 k-points): 13 s on 16 vCPUs (AMD EPYC).", "Together these used 6.4 vCPU-minutes."]}}